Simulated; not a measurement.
{"material": "amorphous Dy₂O₃ on GaN", "family": "amorphous insulators on GaN and silicon carbide", "design": {"channel": "GaN", "host": "Dy", "guest": null, "share": 0.3, "nitrogen": 0}, "what": "one periodic stack of partly crystallised Dy₂O₃ and GaN(0001), with two interfaces", "formula": "Dy40Ga120H18N120O69", "method": "Quenched from the melt with the learned potential PET-MAD, and partly relaxed in r²SCAN (our DFT code) with the channel's inner planes held. The barriers use this stack's line-up, HSE06 edges for the channel, and dielectric-dependent PBE0 edges for the vibrating glass. The channel is two mirrored halves, whose backs are capped with hydrogen and face each other across a gap.", "check_against_measurements": {"summary": "Barriers for holes were compared with 18 photoemission values from three groups, mostly of simple oxides on GaN. A change of insulator within one group's values was 0.63 eV off, against 1.03 eV for predicting no change, but among the metal oxides alone it was hardly better than predicting no change. Barriers for electrons failed the same check (1.6 eV off, no better than no change), and oxynitrides, the interface's own dipole and the other properties are unchecked.", "properties": {"barrier for holes": {"bar": "missed, with an error in a change of 0.63 eV, where 0.5 was allowed and predicting no change gives 1.03", "least_change_taken_as_resolved": "0.65 eV"}}, "failed": {"barrier for electrons": "an error in a change of 1.63 eV, against a bar of 0.50 and 1.60 for predicting no change"}}, "known_limit": "Against 12 measured cases on GaN and SiC, ten of this method's conduction edges were within about 0.8 eV, as often high as low. MgO's was about 3 eV too low, and that of an oxide of Al and Ti 1.5 eV too high. So a change in the barrier for electrons between insulators was no better than predicting none. Where our DFT code holds a lanthanide's 4f shell in the core, it uses pslibrary's PAW files with an added f projector. That projector was set by agreement with VASP, so a repeat in VASP isn't wholly independent.", "caveats": ["The learned potential treated Dy as Y. DFT has Dy with its 4f shell in the core, so the edges leave out any 4f levels.", "By our own rule, a cell is partly crystallised if its cations' strongest Bragg peak is over half a perfect crystal's. Glassy ones have 0.15 to 0.4 of it, and some lie between.", "The hybrid's gaps of these glasses can miss those of real films by about 2 eV either way. Silica's is 9.9 eV against a measured 8.9 (Afanas'ev and Stesmans, 2000), and MgO's barriers on GaN are 2.3 eV for holes and 0.1 for electrons, against a measured 1.2 and 2.8 (Supardan and colleagues, 2019)."], "quench_ps": 13.8, "partly_crystallised": true, "strongest_bragg_peak_of_the_cations": 0.569, "barriers_ev": {"electrons": 1.778, "holes": 0.478}, "r2scan_gap_at_one_k_point_ev": 2.157, "largest_force_left_ev_angstrom": 0.109, "structure_from_learned_potential": {"lattice_angstrom": [[9.567, 5.524, 0.0], [-9.567, 5.524, 0.0], [0.0, 0.0, 47.195]], "sites_fractional": [["Ga", 0.0001, 0.5006, 0.5849], ["Ga", 0.164, 0.8268, 0.5969], ["Ga", 0.0062, 0.0003, 0.5949], ["Ga", 0.1632, 0.3347, 0.5961], ["Ga", 0.338, 0.6656, 0.5967], ["Ga", 0.3341, 0.1725, 0.5966], ["Ga", 0.5012, 0.4991, 0.5947], ["Ga", 0.6672, 0.833, 0.5875], ["Ga", 0.4968, 0.0023, 0.5952], ["Ga", 0.671, 0.3332, 0.5953], ["Ga", 0.8347, 0.6721, 0.596], ["Ga", 0.8294, 0.1608, 0.5958], ["N", 0.1722, 0.666, 0.5805], ["N", 0.3274, 0.9988, 0.5823], ["N", 0.1667, 0.1713, 0.5811], ["N", 0.3323, 0.4985, 0.5814], ["N", 0.4998, 0.8349, 0.5811], ["N", 0.5055, 0.3345, 0.581], ["N", 0.6679, 0.6668, 0.5799], ["N", 0.8367, 0.9992, 0.5807], ["N", 0.6665, 0.1649, 0.581], ["N", 0.8339, 0.5046, 0.5804], ["N", 0.0025, 0.8321, 0.5811], ["N", 0.9942, 0.3289, 0.5806], ["Ga", 0.1701, 0.6697, 0.5388], ["Ga", 0.332, 0.0005, 0.5406], ["Ga", 0.1675, 0.1676, 0.5401], ["Ga", 0.333, 0.4996, 0.5402], ["Ga", 0.4984, 0.8337, 0.5391], ["Ga", 0.5001, 0.3327, 0.54], ["Ga", 0.6667, 0.665, 0.5387], ["Ga", 0.8357, 0.0014, 0.5389], ["Ga", 0.6666, 0.1665, 0.5399], ["Ga", 0.8304, 0.5004, 0.5387], ["Ga", 0.0007, 0.8331, 0.54], ["Ga", 0.9998, 0.3302, 0.5387], ["N", 0.0, 0.5, 0.5259], ["N", 0.1667, 0.8333, 0.5259], ["N", 0.0, 0.0, 0.5259], ["N", 0.1667, 0.3333, 0.5259], ["N", 0.3333, 0.6667, 0.5259], ["N", 0.3333, 0.1667, 0.5259], ["N", 0.5, 0.5, 0.5259], ["N", 0.6667, 0.8333, 0.5259], ["N", 0.5, 0.0, 0.5259], ["N", 0.6667, 0.3333, 0.5259], ["N", 0.8333, 0.6667, 0.5259], ["N", 0.8333, 0.1667, 0.5259], ["Ga", 0.0, 0.5, 0.4844], ["Ga", 0.1667, 0.8333, 0.4844], ["Ga", 0.0, 0.0, 0.4844], ["Ga", 0.1667, 0.3333, 0.4844], ["Ga", 0.3333, 0.6667, 0.4844], ["Ga", 0.3333, 0.1667, 0.4844], ["Ga", 0.5, 0.5, 0.4844], ["Ga", 0.6667, 0.8333, 0.4844], ["Ga", 0.5, 0.0, 0.4844], ["Ga", 0.6667, 0.3333, 0.4844], ["Ga", 0.8333, 0.6667, 0.4844], ["Ga", 0.8333, 0.1667, 0.4844], ["N", 0.1667, 0.6667, 0.4709], ["N", 0.3333, 1.0, 0.4709], ["N", 0.1667, 0.1667, 0.4709], ["N", 0.3333, 0.5, 0.4709], ["N", 0.5, 0.8333, 0.4709], ["N", 0.5, 0.3333, 0.4709], ["N", 0.6667, 0.6667, 0.4709], ["N", 0.8333, 1.0, 0.4709], ["N", 0.6667, 0.1667, 0.4709], ["N", 0.8333, 0.5, 0.4709], ["N", 0.0, 0.8333, 0.4709], ["N", 1.0, 0.3333, 0.4709], ["Ga", 0.1667, 0.6667, 0.4294], ["Ga", 0.3333, 1.0, 0.4294], ["Ga", 0.1667, 0.1667, 0.4294], ["Ga", 0.3333, 0.5, 0.4294], ["Ga", 0.5, 0.8333, 0.4294], ["Ga", 0.5, 0.3333, 0.4294], ["Ga", 0.6667, 0.6667, 0.4294], ["Ga", 0.8333, 1.0, 0.4294], ["Ga", 0.6667, 0.1667, 0.4294], ["Ga", 0.8333, 0.5, 0.4294], ["Ga", 0.0, 0.8333, 0.4294], ["Ga", 1.0, 0.3333, 0.4294], ["N", 0.0, 0.5, 0.4158], ["N", 0.1667, 0.8333, 0.4158], ["N", 0.0, 0.0, 0.4158], ["N", 0.1667, 0.3333, 0.4158], ["N", 0.3333, 0.6667, 0.4158], ["N", 0.3333, 0.1667, 0.4158], ["N", 0.5, 0.5, 0.4158], ["N", 0.6667, 0.8333, 0.4158], ["N", 0.5, 0.0, 0.4158], ["N", 0.6667, 0.3333, 0.4158], ["N", 0.8333, 0.6667, 0.4158], ["N", 0.8333, 0.1667, 0.4158], ["Ga", 0.0, 0.5, 0.3744], ["Ga", 0.1667, 0.8333, 0.3744], ["Ga", 0.0, 0.0, 0.3744], ["Ga", 0.1667, 0.3333, 0.3744], ["Ga", 0.3333, 0.6667, 0.3744], ["Ga", 0.3333, 0.1667, 0.3744], ["Ga", 0.5, 0.5, 0.3744], ["Ga", 0.6667, 0.8333, 0.3744], ["Ga", 0.5, 0.0, 0.3744], ["Ga", 0.6667, 0.3333, 0.3744], ["Ga", 0.8333, 0.6667, 0.3744], ["Ga", 0.8333, 0.1667, 0.3744], ["N", 0.1667, 0.6667, 0.3608], ["N", 0.3333, 1.0, 0.3608], ["N", 0.1667, 0.1667, 0.3608], ["N", 0.3333, 0.5, 0.3608], ["N", 0.5, 0.8333, 0.3608], ["N", 0.5, 0.3333, 0.3608], ["N", 0.6667, 0.6667, 0.3608], ["N", 0.8333, 1.0, 0.3608], ["N", 0.6667, 0.1667, 0.3608], ["N", 0.8333, 0.5, 0.3608], ["N", 0.0, 0.8333, 0.3608], ["N", 1.0, 0.3333, 0.3608], ["H", 0.3333, 1.0, 0.3392], ["H", 0.1667, 0.1667, 0.3392], ["H", 0.3333, 0.5, 0.3392], ["H", 0.5, 0.8333, 0.3392], ["H", 0.6667, 0.6667, 0.3392], ["H", 0.6667, 0.1667, 0.3392], ["H", 0.8333, 0.5, 0.3392], ["H", 0.0, 0.8333, 0.3392], ["H", 1.0, 0.3333, 0.3392], ["Ga", 0.0001, 0.4999, 0.0094], ["Ga", 0.169, 0.8307, 0.9999], ["Ga", 0.0077, 0.001, 0.9986], ["Ga", 0.1752, 0.3371, 0.9988], ["Ga", 0.3367, 0.6618, 0.9982], ["Ga", 0.335, 0.1666, 0.0071], ["Ga", 0.508, 0.5017, 0.9995], ["Ga", 0.668, 0.8342, 0.9998], ["Ga", 0.5056, 0.0004, 0.9966], ["Ga", 0.6632, 0.3274, 0.9989], ["Ga", 0.8393, 0.6729, 0.9982], ["Ga", 0.8443, 0.1706, 0.9993], ["N", 0.171, 0.6653, 0.0144], ["N", 0.3375, 0.9995, 0.0129], ["N", 0.1695, 0.1697, 0.0142], ["N", 0.3407, 0.5005, 0.0135], ["N", 0.4968, 0.8326, 0.013], ["N", 0.5029, 0.3326, 0.0146], ["N", 0.673, 0.6681, 0.0135], ["N", 0.8407, 0.0026, 0.0128], ["N", 0.6722, 0.1654, 0.0124], ["N", 0.8307, 0.499, 0.0128], ["N", 0.0047, 0.834, 0.0136], ["N", 0.0078, 0.3358, 0.0147], ["Ga", 0.1701, 0.6687, 0.056], ["Ga", 0.3346, 0.9984, 0.0552], ["Ga", 0.1652, 0.1668, 0.0557], ["Ga", 0.3345, 0.5005, 0.0546], ["Ga", 0.4996, 0.8334, 0.0542], ["Ga", 0.5016, 0.3351, 0.0559], ["Ga", 0.6676, 0.6674, 0.0546], ["Ga", 0.8341, 0.9999, 0.0543], ["Ga", 0.667, 0.1657, 0.0541], ["Ga", 0.8304, 0.5003, 0.0555], ["Ga", 0.0001, 0.8335, 0.0546], ["Ga", 0.0007, 0.331, 0.0562], ["N", 0.0, 0.5, 0.0686], ["N", 0.1667, 0.8333, 0.0686], ["N", 0.0, 0.0, 0.0686], ["N", 0.1667, 0.3333, 0.0686], ["N", 0.3333, 0.6667, 0.0686], ["N", 0.3333, 0.1667, 0.0686], ["N", 0.5, 0.5, 0.0686], ["N", 0.6667, 0.8333, 0.0686], ["N", 0.5, 0.0, 0.0686], ["N", 0.6667, 0.3333, 0.0686], ["N", 0.8333, 0.6667, 0.0686], ["N", 0.8333, 0.1667, 0.0686], ["Ga", 0.0, 0.5, 0.1101], ["Ga", 0.1667, 0.8333, 0.1101], ["Ga", 0.0, 0.0, 0.1101], ["Ga", 0.1667, 0.3333, 0.1101], ["Ga", 0.3333, 0.6667, 0.1101], ["Ga", 0.3333, 0.1667, 0.1101], ["Ga", 0.5, 0.5, 0.1101], ["Ga", 0.6667, 0.8333, 0.1101], ["Ga", 0.5, 0.0, 0.1101], ["Ga", 0.6667, 0.3333, 0.1101], ["Ga", 0.8333, 0.6667, 0.1101], ["Ga", 0.8333, 0.1667, 0.1101], ["N", 0.1667, 0.6667, 0.1236], ["N", 0.3333, 1.0, 0.1236], ["N", 0.1667, 0.1667, 0.1236], ["N", 0.3333, 0.5, 0.1236], ["N", 0.5, 0.8333, 0.1236], ["N", 0.5, 0.3333, 0.1236], ["N", 0.6667, 0.6667, 0.1236], ["N", 0.8333, 1.0, 0.1236], ["N", 0.6667, 0.1667, 0.1236], ["N", 0.8333, 0.5, 0.1236], ["N", 0.0, 0.8333, 0.1236], ["N", 1.0, 0.3333, 0.1236], ["Ga", 0.1667, 0.6667, 0.1651], ["Ga", 0.3333, 1.0, 0.1651], ["Ga", 0.1667, 0.1667, 0.1651], ["Ga", 0.3333, 0.5, 0.1651], ["Ga", 0.5, 0.8333, 0.1651], ["Ga", 0.5, 0.3333, 0.1651], ["Ga", 0.6667, 0.6667, 0.1651], ["Ga", 0.8333, 1.0, 0.1651], ["Ga", 0.6667, 0.1667, 0.1651], ["Ga", 0.8333, 0.5, 0.1651], ["Ga", 0.0, 0.8333, 0.1651], ["Ga", 1.0, 0.3333, 0.1651], ["N", 0.0, 0.5, 0.1787], ["N", 0.1667, 0.8333, 0.1787], ["N", 0.0, 0.0, 0.1787], ["N", 0.1667, 0.3333, 0.1787], ["N", 0.3333, 0.6667, 0.1787], ["N", 0.3333, 0.1667, 0.1787], ["N", 0.5, 0.5, 0.1787], ["N", 0.6667, 0.8333, 0.1787], ["N", 0.5, 0.0, 0.1787], ["N", 0.6667, 0.3333, 0.1787], ["N", 0.8333, 0.6667, 0.1787], ["N", 0.8333, 0.1667, 0.1787], ["Ga", 0.0, 0.5, 0.2201], ["Ga", 0.1667, 0.8333, 0.2201], ["Ga", 0.0, 0.0, 0.2201], ["Ga", 0.1667, 0.3333, 0.2201], ["Ga", 0.3333, 0.6667, 0.2201], ["Ga", 0.3333, 0.1667, 0.2201], ["Ga", 0.5, 0.5, 0.2201], ["Ga", 0.6667, 0.8333, 0.2201], ["Ga", 0.5, 0.0, 0.2201], ["Ga", 0.6667, 0.3333, 0.2201], ["Ga", 0.8333, 0.6667, 0.2201], ["Ga", 0.8333, 0.1667, 0.2201], ["N", 0.1667, 0.6667, 0.2337], ["N", 0.3333, 1.0, 0.2337], ["N", 0.1667, 0.1667, 0.2337], ["N", 0.3333, 0.5, 0.2337], ["N", 0.5, 0.8333, 0.2337], ["N", 0.5, 0.3333, 0.2337], ["N", 0.6667, 0.6667, 0.2337], ["N", 0.8333, 1.0, 0.2337], ["N", 0.6667, 0.1667, 0.2337], ["N", 0.8333, 0.5, 0.2337], ["N", 0.0, 0.8333, 0.2337], ["N", 1.0, 0.3333, 0.2337], ["H", 0.3333, 1.0, 0.2553], ["H", 0.1667, 0.1667, 0.2553], ["H", 0.3333, 0.5, 0.2553], ["H", 0.5, 0.8333, 0.2553], ["H", 0.6667, 0.6667, 0.2553], ["H", 0.6667, 0.1667, 0.2553], ["H", 0.8333, 0.5, 0.2553], ["H", 0.0, 0.8333, 0.2553], ["H", 1.0, 0.3333, 0.2553], ["Dy", 0.472, 0.0643, 0.7251], ["O", 0.6397, 0.315, 0.9606], ["O", 0.192, 0.2689, 0.6886], ["Dy", 0.668, 0.4913, 0.6587], ["O", 0.3885, 0.5097, 0.8806], ["O", 0.142, 0.7729, 0.6348], ["O", 0.2356, 0.65, 0.7901], ["O", 0.7689, 0.0559, 0.9127], ["O", 0.9039, 0.3041, 0.6848], ["O", 0.6784, 0.2043, 0.7478], ["Dy", 0.9999, 0.1414, 0.9301], ["Dy", 0.3062, 0.1791, 0.8165], ["O", 0.5923, 0.2667, 0.6881], ["O", 0.6093, 0.9265, 0.7827], ["Dy", 0.6105, 0.5884, 0.863], ["O", 0.5226, 0.4871, 0.9615], ["Dy", 0.222, 0.2962, 0.8743], ["Dy", 0.4162, 0.8982, 0.7969], ["O", 0.4888, 0.0056, 0.6336], ["O", 0.7162, 0.0773, 0.8378], ["O", 0.9701, 0.9705, 0.689], ["O", 0.1346, 0.355, 0.6342], ["Dy", 0.9966, 0.5092, 0.8103], ["O", 0.3682, 0.2102, 0.8607], ["Dy", 0.0086, 0.8333, 0.6619], ["Dy", 0.3551, 0.1936, 0.6769], ["O", 0.0171, 0.116, 0.8677], ["O", 0.3003, 0.4704, 0.7475], ["O", 0.1042, 0.3512, 0.9075], ["Dy", 0.6901, 0.8239, 0.9209], ["O", 0.3435, 0.2144, 0.6335], ["O", 0.716, 0.4636, 0.8739], ["Dy", 0.6765, 0.8574, 0.8198], ["O", 0.4274, 0.3587, 0.7864], ["O", 0.1988, 0.5593, 0.6841], ["Dy", 0.333, 0.4846, 0.6593], ["O", 0.3416, 0.9065, 0.7553], ["O", 0.9078, 0.3629, 0.8514], ["Dy", 0.4488, 0.4085, 0.7328], ["O", 0.4738, 0.6477, 0.8273], ["Dy", 0.0801, 0.4704, 0.9397], ["O", 0.0605, 0.8945, 0.7539], ["Dy", 0.7961, 0.4048, 0.7178], ["O", 0.523, 0.9739, 0.69], ["Dy", 0.9502, 0.1989, 0.8316], ["Dy", 0.6793, 0.278, 0.847], ["Dy", 0.9646, 0.8475, 0.796], ["O", 0.4763, 0.7955, 0.9031], ["O", 0.6634, 0.4608, 0.7423], ["Dy", 0.7103, 0.5037, 0.9348], ["O", 0.1748, 0.6373, 0.9067], ["O", 0.9912, 0.1716, 0.7384], ["Dy", 0.954, 0.5338, 0.8817], ["O", 0.0504, 0.0151, 0.9611], ["O", 0.6954, 0.8306, 0.8692], ["Dy", 0.6674, 0.1522, 0.6609], ["O", 0.8891, 0.011, 0.8012], ["O", 0.9913, 0.6734, 0.7886], ["O", 0.2399, 0.9571, 0.6838], ["O", 0.476, 0.1332, 0.8078], ["O", 0.8602, 0.6794, 0.959], ["Dy", 0.0431, 0.8456, 0.9329], ["Dy", 0.8199, 0.1227, 0.7671], ["Dy", 0.6136, 0.9846, 0.8771], ["O", 0.9965, 0.7562, 0.8851], ["Dy", 0.128, 0.7226, 0.7537], ["O", 0.6175, 0.6029, 0.9102], ["O", 0.6494, 0.834, 0.9628], ["O", 0.4818, 0.4509, 0.6871], ["O", 0.8851, 0.568, 0.6815], ["O", 0.298, 0.2645, 0.9166], ["Dy", 0.9224, 0.8942, 0.8663], ["O", 0.3489, 0.182, 0.7271], ["Dy", 0.1019, 0.0616, 0.7252], ["O", 0.2029, 0.3233, 0.8263], ["Dy", 0.3208, 0.4985, 0.7946], ["O", 0.1742, 0.8062, 0.9622], ["O", 0.828, 0.6786, 0.6343], ["Dy", 0.0127, 0.4923, 0.6601], ["O", 0.8878, 0.2176, 0.9614], ["Dy", 0.3758, 0.4797, 0.9313], ["O", 0.0069, 0.5056, 0.7364], ["O", 0.8732, 0.4348, 0.9244], ["Dy", 0.9992, 0.148, 0.6613], ["Dy", 0.3312, 0.6605, 0.8669], ["O", 0.8247, 0.1344, 0.634], ["O", 0.1741, 0.344, 0.9605], ["Dy", 0.7092, 0.1881, 0.936], ["Dy", 0.6117, 0.3238, 0.7796], ["O", 0.6, 0.1669, 0.8932], ["O", 0.0209, 0.9997, 0.6331], ["O", 0.713, 0.3471, 0.6333], ["O", 0.7947, 0.7457, 0.8288], ["Dy", 0.1117, 0.3926, 0.7215], ["O", 0.507, 0.0131, 0.9575], ["O", 0.9504, 0.3048, 0.7924], ["O", 0.351, 0.6743, 0.6351], ["O", 0.4073, 0.8773, 0.8492], ["Dy", 0.4049, 0.1617, 0.9032], ["Dy", 0.2008, 0.8575, 0.8613], ["O", 0.9179, 0.9215, 0.9126], ["O", 0.263, 0.9446, 0.9065], ["O", 0.5175, 0.5238, 0.6324], ["O", 0.1279, 0.9542, 0.8294], ["Dy", 0.3422, 0.8406, 0.6623], ["Dy", 0.344, 0.819, 0.9346], ["O", 0.1275, 0.6403, 0.8489], ["O", 0.7566, 0.4151, 0.8117], ["O", 0.3066, 0.6294, 0.9593]]}, "structure_after_r2scan": {"lattice_angstrom": [[9.567, 5.524, 0.0], [-9.567, 5.524, 0.0], [0.0, 0.0, 47.195]], "sites_fractional": [["Ga", 0.0005, 0.5007, 0.5857], ["Ga", 0.1623, 0.8274, 0.5966], ["Ga", 0.005, 0.0001, 0.5951], ["Ga", 0.1625, 0.3317, 0.5957], ["Ga", 0.3361, 0.6647, 0.5968], ["Ga", 0.3352, 0.171, 0.5967], ["Ga", 0.4978, 0.4987, 0.5951], ["Ga", 0.6667, 0.8329, 0.5881], ["Ga", 0.4954, 0.0006, 0.5951], ["Ga", 0.6712, 0.3339, 0.5959], ["Ga", 0.8323, 0.6706, 0.5965], ["Ga", 0.8271, 0.1606, 0.5961], ["N", 0.1712, 0.6667, 0.5806], ["N", 0.3269, 0.9979, 0.582], ["N", 0.1673, 0.1692, 0.5812], ["N", 0.3299, 0.4977, 0.5813], ["N", 0.4991, 0.8337, 0.5812], ["N", 0.5057, 0.3354, 0.5814], ["N", 0.6658, 0.6658, 0.5804], ["N", 0.8359, 0.9996, 0.5809], ["N", 0.6647, 0.1651, 0.5812], ["N", 0.8339, 0.5043, 0.5808], ["N", 0.9997, 0.8315, 0.5812], ["N", 0.9936, 0.3285, 0.5808], ["Ga", 0.17, 0.6697, 0.539], ["Ga", 0.3319, 0.0004, 0.5406], ["Ga", 0.1677, 0.1673, 0.5403], ["Ga", 0.3328, 0.4996, 0.5403], ["Ga", 0.4984, 0.8336, 0.5394], ["Ga", 0.5004, 0.3331, 0.5404], ["Ga", 0.6665, 0.6649, 0.5391], ["Ga", 0.8356, 0.0014, 0.5393], ["Ga", 0.6662, 0.1667, 0.5402], ["Ga", 0.8307, 0.5005, 0.5391], ["Ga", 0.0002, 0.8331, 0.5403], ["Ga", 0.9996, 0.3304, 0.539], ["N", 0.0, 0.5, 0.5259], ["N", 0.1667, 0.8333, 0.5259], ["N", 0.0, 0.0, 0.5259], ["N", 0.1667, 0.3333, 0.5259], ["N", 0.3333, 0.6667, 0.5259], ["N", 0.3333, 0.1667, 0.5259], ["N", 0.5, 0.5, 0.5259], ["N", 0.6667, 0.8333, 0.5259], ["N", 0.5, 0.0, 0.5259], ["N", 0.6667, 0.3333, 0.5259], ["N", 0.8333, 0.6667, 0.5259], ["N", 0.8333, 0.1667, 0.5259], ["Ga", 0.0, 0.5, 0.4844], ["Ga", 0.1667, 0.8333, 0.4844], ["Ga", 0.0, 0.0, 0.4844], ["Ga", 0.1667, 0.3333, 0.4844], ["Ga", 0.3333, 0.6667, 0.4844], ["Ga", 0.3333, 0.1667, 0.4844], ["Ga", 0.5, 0.5, 0.4844], ["Ga", 0.6667, 0.8333, 0.4844], ["Ga", 0.5, 0.0, 0.4844], ["Ga", 0.6667, 0.3333, 0.4844], ["Ga", 0.8333, 0.6667, 0.4844], ["Ga", 0.8333, 0.1667, 0.4844], ["N", 0.1667, 0.6667, 0.4709], ["N", 0.3333, 1.0, 0.4709], ["N", 0.1667, 0.1667, 0.4709], ["N", 0.3333, 0.5, 0.4709], ["N", 0.5, 0.8333, 0.4709], ["N", 0.5, 0.3333, 0.4709], ["N", 0.6667, 0.6667, 0.4709], ["N", 0.8333, 1.0, 0.4709], ["N", 0.6667, 0.1667, 0.4709], ["N", 0.8333, 0.5, 0.4709], ["N", 0.0, 0.8333, 0.4709], ["N", 1.0, 0.3333, 0.4709], ["Ga", 0.1667, 0.6667, 0.4294], ["Ga", 0.3333, 1.0, 0.4294], ["Ga", 0.1667, 0.1667, 0.4294], ["Ga", 0.3333, 0.5, 0.4294], ["Ga", 0.5, 0.8333, 0.4294], ["Ga", 0.5, 0.3333, 0.4294], ["Ga", 0.6667, 0.6667, 0.4294], ["Ga", 0.8333, 1.0, 0.4294], ["Ga", 0.6667, 0.1667, 0.4294], ["Ga", 0.8333, 0.5, 0.4294], ["Ga", 0.0, 0.8333, 0.4294], ["Ga", 1.0, 0.3333, 0.4294], ["N", 0.0, 0.5, 0.4158], ["N", 0.1667, 0.8333, 0.4158], ["N", 0.0, 0.0, 0.4158], ["N", 0.1667, 0.3333, 0.4158], ["N", 0.3333, 0.6667, 0.4158], ["N", 0.3333, 0.1667, 0.4158], ["N", 0.5, 0.5, 0.4158], ["N", 0.6667, 0.8333, 0.4158], ["N", 0.5, 0.0, 0.4158], ["N", 0.6667, 0.3333, 0.4158], ["N", 0.8333, 0.6667, 0.4158], ["N", 0.8333, 0.1667, 0.4158], ["Ga", 0.0, 0.5, 0.3744], ["Ga", 0.1667, 0.8333, 0.3744], ["Ga", 0.0, 0.0, 0.3744], ["Ga", 0.1667, 0.3333, 0.3744], ["Ga", 0.3333, 0.6667, 0.3744], ["Ga", 0.3333, 0.1667, 0.3744], ["Ga", 0.5, 0.5, 0.3744], ["Ga", 0.6667, 0.8333, 0.3744], ["Ga", 0.5, 0.0, 0.3744], ["Ga", 0.6667, 0.3333, 0.3744], ["Ga", 0.8333, 0.6667, 0.3744], ["Ga", 0.8333, 0.1667, 0.3744], ["N", 0.1667, 0.6667, 0.3608], ["N", 0.3333, 1.0, 0.3608], ["N", 0.1667, 0.1667, 0.3608], ["N", 0.3333, 0.5, 0.3608], ["N", 0.5, 0.8333, 0.3608], ["N", 0.5, 0.3333, 0.3608], ["N", 0.6667, 0.6667, 0.3608], ["N", 0.8333, 1.0, 0.3608], ["N", 0.6667, 0.1667, 0.3608], ["N", 0.8333, 0.5, 0.3608], ["N", 0.0, 0.8333, 0.3608], ["N", 1.0, 0.3333, 0.3608], ["H", 0.3333, 1.0, 0.3392], ["H", 0.1667, 0.1667, 0.3392], ["H", 0.3333, 0.5, 0.3392], ["H", 0.5, 0.8333, 0.3392], ["H", 0.6667, 0.6667, 0.3392], ["H", 0.6667, 0.1667, 0.3392], ["H", 0.8333, 0.5, 0.3392], ["H", 0.0, 0.8333, 0.3392], ["H", 1.0, 0.3333, 0.3392], ["Ga", 0.9987, 0.5006, 0.0091], ["Ga", 0.1646, 0.8309, 0.0], ["Ga", 0.0037, 0.0011, 0.9977], ["Ga", 0.1719, 0.3369, 0.9981], ["Ga", 0.3326, 0.6613, 0.9979], ["Ga", 0.3337, 0.1674, 0.0063], ["Ga", 0.5035, 0.5013, 0.9992], ["Ga", 0.6667, 0.8351, 0.0001], ["Ga", 0.5013, 0.9987, 0.9965], ["Ga", 0.6601, 0.3278, 0.9991], ["Ga", 0.8349, 0.6714, 0.9977], ["Ga", 0.8405, 0.1699, 0.9987], ["N", 0.1688, 0.6665, 0.0144], ["N", 0.3345, 0.9995, 0.0129], ["N", 0.1673, 0.169, 0.0135], ["N", 0.3369, 0.5005, 0.0134], ["N", 0.4944, 0.8318, 0.0129], ["N", 0.5002, 0.3336, 0.0147], ["N", 0.6696, 0.6675, 0.0134], ["N", 0.8392, 0.0041, 0.013], ["N", 0.6687, 0.1647, 0.0122], ["N", 0.8289, 0.4991, 0.0127], ["N", 0.0, 0.8338, 0.0133], ["N", 0.0044, 0.3354, 0.0144], ["Ga", 0.17, 0.6689, 0.0558], ["Ga", 0.3344, 0.9987, 0.0549], ["Ga", 0.1649, 0.1668, 0.0551], ["Ga", 0.3341, 0.5005, 0.0543], ["Ga", 0.499, 0.8331, 0.054], ["Ga", 0.501, 0.3351, 0.0557], ["Ga", 0.6671, 0.667, 0.0544], ["Ga", 0.8342, 0.0003, 0.0542], ["Ga", 0.6667, 0.1654, 0.0538], ["Ga", 0.83, 0.5004, 0.0553], ["Ga", 0.9992, 0.8336, 0.0543], ["Ga", 0.0005, 0.331, 0.0557], ["N", 0.0, 0.5, 0.0686], ["N", 0.1667, 0.8333, 0.0686], ["N", 0.0, 0.0, 0.0686], ["N", 0.1667, 0.3333, 0.0686], ["N", 0.3333, 0.6667, 0.0686], ["N", 0.3333, 0.1667, 0.0686], ["N", 0.5, 0.5, 0.0686], ["N", 0.6667, 0.8333, 0.0686], ["N", 0.5, 0.0, 0.0686], ["N", 0.6667, 0.3333, 0.0686], ["N", 0.8333, 0.6667, 0.0686], ["N", 0.8333, 0.1667, 0.0686], ["Ga", 0.0, 0.5, 0.1101], ["Ga", 0.1667, 0.8333, 0.1101], ["Ga", 0.0, 0.0, 0.1101], ["Ga", 0.1667, 0.3333, 0.1101], ["Ga", 0.3333, 0.6667, 0.1101], ["Ga", 0.3333, 0.1667, 0.1101], ["Ga", 0.5, 0.5, 0.1101], ["Ga", 0.6667, 0.8333, 0.1101], ["Ga", 0.5, 0.0, 0.1101], ["Ga", 0.6667, 0.3333, 0.1101], ["Ga", 0.8333, 0.6667, 0.1101], ["Ga", 0.8333, 0.1667, 0.1101], ["N", 0.1667, 0.6667, 0.1236], ["N", 0.3333, 1.0, 0.1236], ["N", 0.1667, 0.1667, 0.1236], ["N", 0.3333, 0.5, 0.1236], ["N", 0.5, 0.8333, 0.1236], ["N", 0.5, 0.3333, 0.1236], ["N", 0.6667, 0.6667, 0.1236], ["N", 0.8333, 1.0, 0.1236], ["N", 0.6667, 0.1667, 0.1236], ["N", 0.8333, 0.5, 0.1236], ["N", 0.0, 0.8333, 0.1236], ["N", 1.0, 0.3333, 0.1236], ["Ga", 0.1667, 0.6667, 0.1651], ["Ga", 0.3333, 1.0, 0.1651], ["Ga", 0.1667, 0.1667, 0.1651], ["Ga", 0.3333, 0.5, 0.1651], ["Ga", 0.5, 0.8333, 0.1651], ["Ga", 0.5, 0.3333, 0.1651], ["Ga", 0.6667, 0.6667, 0.1651], ["Ga", 0.8333, 1.0, 0.1651], ["Ga", 0.6667, 0.1667, 0.1651], ["Ga", 0.8333, 0.5, 0.1651], ["Ga", 0.0, 0.8333, 0.1651], ["Ga", 1.0, 0.3333, 0.1651], ["N", 0.0, 0.5, 0.1787], ["N", 0.1667, 0.8333, 0.1787], ["N", 0.0, 0.0, 0.1787], ["N", 0.1667, 0.3333, 0.1787], ["N", 0.3333, 0.6667, 0.1787], ["N", 0.3333, 0.1667, 0.1787], ["N", 0.5, 0.5, 0.1787], ["N", 0.6667, 0.8333, 0.1787], ["N", 0.5, 0.0, 0.1787], ["N", 0.6667, 0.3333, 0.1787], ["N", 0.8333, 0.6667, 0.1787], ["N", 0.8333, 0.1667, 0.1787], ["Ga", 0.0, 0.5, 0.2201], ["Ga", 0.1667, 0.8333, 0.2201], ["Ga", 0.0, 0.0, 0.2201], ["Ga", 0.1667, 0.3333, 0.2201], ["Ga", 0.3333, 0.6667, 0.2201], ["Ga", 0.3333, 0.1667, 0.2201], ["Ga", 0.5, 0.5, 0.2201], ["Ga", 0.6667, 0.8333, 0.2201], ["Ga", 0.5, 0.0, 0.2201], ["Ga", 0.6667, 0.3333, 0.2201], ["Ga", 0.8333, 0.6667, 0.2201], ["Ga", 0.8333, 0.1667, 0.2201], ["N", 0.1667, 0.6667, 0.2337], ["N", 0.3333, 1.0, 0.2337], ["N", 0.1667, 0.1667, 0.2337], ["N", 0.3333, 0.5, 0.2337], ["N", 0.5, 0.8333, 0.2337], ["N", 0.5, 0.3333, 0.2337], ["N", 0.6667, 0.6667, 0.2337], ["N", 0.8333, 1.0, 0.2337], ["N", 0.6667, 0.1667, 0.2337], ["N", 0.8333, 0.5, 0.2337], ["N", 0.0, 0.8333, 0.2337], ["N", 1.0, 0.3333, 0.2337], ["H", 0.3333, 1.0, 0.2553], ["H", 0.1667, 0.1667, 0.2553], ["H", 0.3333, 0.5, 0.2553], ["H", 0.5, 0.8333, 0.2553], ["H", 0.6667, 0.6667, 0.2553], ["H", 0.6667, 0.1667, 0.2553], ["H", 0.8333, 0.5, 0.2553], ["H", 0.0, 0.8333, 0.2553], ["H", 1.0, 0.3333, 0.2553], ["Dy", 0.4396, 0.0473, 0.7244], ["O", 0.627, 0.3138, 0.9612], ["O", 0.1725, 0.2653, 0.69], ["Dy", 0.6469, 0.4819, 0.6593], ["O", 0.3687, 0.5047, 0.8798], ["O", 0.1356, 0.7792, 0.6346], ["O", 0.1987, 0.6375, 0.7899], ["O", 0.7483, 0.05, 0.9123], ["O", 0.8758, 0.294, 0.6857], ["O", 0.6471, 0.1921, 0.7478], ["Dy", 0.9744, 0.1297, 0.9279], ["Dy", 0.2688, 0.1629, 0.8155], ["O", 0.5715, 0.263, 0.6872], ["O", 0.584, 0.9218, 0.7829], ["Dy", 0.5892, 0.585, 0.8631], ["O", 0.5105, 0.4874, 0.9612], ["Dy", 0.203, 0.2904, 0.8742], ["Dy", 0.3849, 0.8837, 0.7956], ["O", 0.4835, 0.9982, 0.6334], ["O", 0.6926, 0.0758, 0.8387], ["O", 0.9604, 0.9681, 0.6891], ["O", 0.1316, 0.3381, 0.6339], ["Dy", 0.9694, 0.5016, 0.8104], ["O", 0.3344, 0.1885, 0.8598], ["Dy", 0.9987, 0.832, 0.662], ["Dy", 0.3371, 0.1913, 0.6778], ["O", 0.9932, 0.1106, 0.8698], ["O", 0.2702, 0.4598, 0.7481], ["O", 0.0876, 0.346, 0.9071], ["Dy", 0.6671, 0.8178, 0.9207], ["O", 0.3504, 0.2056, 0.6339], ["O", 0.6966, 0.4602, 0.8754], ["Dy", 0.6474, 0.8524, 0.8204], ["O", 0.3942, 0.3472, 0.7868], ["O", 0.1675, 0.5439, 0.6831], ["Dy", 0.3137, 0.4818, 0.66], ["O", 0.3131, 0.8848, 0.7535], ["O", 0.8869, 0.3611, 0.8517], ["Dy", 0.4216, 0.4017, 0.7333], ["O", 0.442, 0.6441, 0.8267], ["Dy", 0.0633, 0.4612, 0.9396], ["O", 0.0362, 0.8907, 0.7549], ["Dy", 0.7643, 0.3929, 0.7193], ["O", 0.5099, 0.9697, 0.69], ["Dy", 0.9266, 0.1928, 0.8325], ["Dy", 0.6646, 0.277, 0.8487], ["Dy", 0.9312, 0.8373, 0.7962], ["O", 0.4535, 0.7865, 0.9031], ["O", 0.6316, 0.4466, 0.7436], ["Dy", 0.692, 0.4975, 0.9339], ["O", 0.1523, 0.6319, 0.9076], ["O", 0.9637, 0.1638, 0.7386], ["Dy", 0.9372, 0.5322, 0.8826], ["O", 0.0348, 0.0117, 0.9598], ["O", 0.6711, 0.826, 0.8693], ["Dy", 0.6533, 0.1474, 0.6619], ["O", 0.8613, 0.0058, 0.8027], ["O", 0.9565, 0.6628, 0.789], ["O", 0.2346, 0.9552, 0.6848], ["O", 0.4235, 0.1045, 0.8039], ["O", 0.8456, 0.6702, 0.9585], ["Dy", 0.0235, 0.8386, 0.9323], ["Dy", 0.7928, 0.1169, 0.7678], ["Dy", 0.5878, 0.9782, 0.8775], ["O", 0.9756, 0.7516, 0.8847], ["Dy", 0.0957, 0.711, 0.7543], ["O", 0.5963, 0.5983, 0.91], ["O", 0.6587, 0.8451, 0.9633], ["O", 0.46, 0.4428, 0.6875], ["O", 0.857, 0.5581, 0.6832], ["O", 0.2881, 0.2654, 0.916], ["Dy", 0.8986, 0.8883, 0.8658], ["O", 0.3267, 0.1757, 0.728], ["Dy", 0.0805, 0.0599, 0.7265], ["O", 0.1753, 0.3124, 0.8268], ["Dy", 0.2886, 0.4867, 0.795], ["O", 0.1578, 0.8054, 0.9624], ["O", 0.8194, 0.6725, 0.6348], ["Dy", 0.9743, 0.4808, 0.6613], ["O", 0.8765, 0.2149, 0.9606], ["Dy", 0.362, 0.4782, 0.9305], ["O", 0.9778, 0.4959, 0.7366], ["O", 0.8554, 0.4258, 0.9246], ["Dy", 0.9854, 0.1436, 0.6616], ["Dy", 0.3088, 0.6558, 0.8663], ["O", 0.8145, 0.1342, 0.6342], ["O", 0.1661, 0.3449, 0.9601], ["Dy", 0.6931, 0.1855, 0.936], ["Dy", 0.5723, 0.3022, 0.7797], ["O", 0.5803, 0.1625, 0.8941], ["O", 0.0124, 0.9982, 0.6335], ["O", 0.7167, 0.3517, 0.6341], ["O", 0.7616, 0.7355, 0.8291], ["Dy", 0.0847, 0.3856, 0.7216], ["O", 0.494, 0.0066, 0.9575], ["O", 0.9283, 0.2982, 0.793], ["O", 0.3407, 0.6711, 0.6352], ["O", 0.3851, 0.8721, 0.8494], ["Dy", 0.3821, 0.1522, 0.902], ["Dy", 0.1778, 0.8537, 0.8605], ["O", 0.8919, 0.9092, 0.9122], ["O", 0.2401, 0.936, 0.9062], ["O", 0.5018, 0.5188, 0.6329], ["O", 0.0907, 0.9415, 0.8298], ["Dy", 0.332, 0.8383, 0.6618], ["Dy", 0.3227, 0.8144, 0.9343], ["O", 0.1057, 0.6357, 0.8491], ["O", 0.7232, 0.3952, 0.8111], ["O", 0.2968, 0.6304, 0.9593]]}, "definitions": "The barrier for holes is the channel's valence edge less the insulator's, and that for electrons is the insulator's conduction edge less the channel's. By our own rule, the glass's valence edge passes over one filled level for every 20 anions, which in oxides usually puts it 0.2 to 0.7 eV under the highest, and with nitrogen can put it further. Its conduction edge passes over up to as many empty levels that are spread over fewer than ten atoms.", "run_times": ["r²SCAN and HSE06 on the channel's crystal in our DFT code (4 atoms): 11 s on 16 vCPUs (Intel Xeon).", "melt, quench and vibrations of the glass with PET-MAD, 6 runs (95 atoms): 777 to 1,627 s each on 4 vCPUs (Intel Xeon).", "r²SCAN relaxation of the glass in our DFT code, 6 runs (95 atoms): 201 to 545 s each on 16 vCPUs (AMD EPYC, Intel Xeon).", "levels of the glass in our DFT code, once with HSE06 and twice with dielectric-dependent PBE0, 6 runs (95 atoms): 200 to 329 s each on 16 vCPUs (AMD EPYC).", "melt and quench of the insulator on the channel with PET-MAD, 10 runs (277 atoms): 1,134 to 7,802 s each on 16 vCPUs (AMD EPYC).", "r²SCAN relaxation of the stack in our DFT code, 10 runs (367 atoms): 356 to 1,634 s each on 16 vCPUs (AMD EPYC, Intel Xeon)."]}